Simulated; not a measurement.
{"formula": "Pr3ReO7", "space_group": "Cmcm", "property": "phonon spectrum", "method": {"name": "harmonic phonons by finite displacements in r²SCAN", "program": "Our DFT code for the forces and phonopy 4.13 for the interpolation, with our own scripts for the force constants and sums", "known_error": "In our tests of r²SCAN, 11 of 136 crystals with a measured structure had an imaginary mode, and in 7 crystals whose lowest mode was at 20i to 73i cm⁻¹, VASP's lay within 9 cm⁻¹ of it."}, "notes": ["The force constants are from frozen waves at 6 distinct wavevectors, on a superlattice that is at least 13 Å across.", "The LO–TO splitting is from Born charges and ε∞ found by perturbation theory in our DFT code with PBEsol+U, on the crystal as relaxed in PBEsol+U, with a U of 2.5 eV on Re, so the longitudinal modes and the highest frequency are less sure than the rest.", "The zone's boundary is listed only where a wave doubles the cell.", "The dispersion's lines are in the reciprocal axes of the conventional cell, and run from Γ up to the wave that doubles the primitive cell. A point with * is interpolated, which is least sure for the lowest branches, and can make a real mode imaginary. At ζ = 0 the longitudinal modes have their shift for that direction.", "A negative frequency is an imaginary one.", "Wavevectors q are in the reciprocal axes of the conventional cell.", "Our tests of these vibrations against measurement had no crystal with a partly filled 4f shell in the core.", "The values leave out spin–orbit coupling.", "The remaining notes are on the crystal's structure and ground state.", "Pr is calculated as trivalent, with its 4f electrons held in the core, so their moment and levels are left out. Its PAW file is pslibrary's, regenerated with an added f projector that was set by agreement with VASP.", "Pr's filled 4f level can really lie above the anions' bands, and narrow the gap greatly.", "The ground state's values with spin–orbit coupling are our DFT code's without it, plus the changes that VASP finds in r²SCAN, since our DFT code can't add it with our PAW files that hold 4f electrons in the core.", "The magnetic orders were compared without spin–orbit coupling, which is strong on Re, and can change which is lowest.", "r²SCAN can choose the wrong magnetic order, or give one to a crystal that really has none."], "caution": "Some of these results are doubtful; see the notes after them.", "structure": {"cell": {"a": 11.023, "b": 7.46, "c": 7.688}, "sites": [["Pr", "4a", 0, 0, 0], ["Pr", "8g", 0.2202, 0.3084, 0.25], ["Re", "4b", 0, 0.5, 0], ["O", "4c", 0, 0.4243, 0.25], ["O", "8g", 0.1307, 0.0259, 0.25], ["O", "16h", 0.1244, 0.3168, 0.5384]], "relaxed_in": "r²SCAN", "starting_structure": "a measured one from the Crystallography Open Database"}, "values": {"has_imaginary_modes": true, "most_imaginary_frequency_cm-1": -71, "most_imaginary_at": "q = (1, 0, 0)", "highest_frequency_cm-1": 755, "optical_frequencies_at_gamma_cm-1": [-67, -60, 77, 81, 94, 97, 104, 107, 108, 116, 118, 127, 138, 142, 146, 149, 154, 161, 168, 193, 194, 208, 208, 221, 233, 263, 266, 276, 282, 282, 303, 309, 312, 313, 333, 342, 353, 356, 358, 374, 380, 386, 392, 394, 401, 431, 435, 450, 461, 472, 485, 487, 490, 490, 538, 539, 548, 552, 590, 625, 653, 712, 755], "frequencies_at_zone_boundary_cm-1": {"q = (1, 0, 0)": [-71, -60, 60, 78, 81, 83, 83, 83, 89, 92, 105, 109, 109, 112, 121, 121, 141, 144, 144, 148, 171, 174, 180, 191, 215, 232, 233, 254, 256, 258, 263, 269, 282, 290, 292, 306, 324, 341, 350, 361, 381, 382, 383, 387, 396, 398, 405, 409, 414, 435, 436, 460, 477, 505, 508, 530, 536, 537, 545, 563, 593, 631, 635, 654, 696, 751], "q = (1, 0, 1/2)": [-64, -64, 68, 68, 86, 86, 90, 90, 97, 97, 99, 99, 119, 119, 124, 124, 137, 137, 162, 162, 169, 169, 181, 181, 211, 211, 242, 242, 257, 257, 282, 282, 284, 284, 317, 317, 329, 329, 349, 349, 366, 366, 394, 394, 405, 405, 408, 408, 418, 418, 442, 442, 488, 488, 516, 516, 533, 533, 601, 601, 605, 605, 630, 630, 723, 723], "q = (0, 0, 1/2)": [-61, -61, 59, 59, 69, 69, 91, 91, 103, 103, 112, 112, 115, 115, 133, 133, 154, 154, 155, 155, 160, 160, 180, 180, 197, 197, 243, 243, 257, 257, 296, 296, 304, 304, 312, 312, 333, 333, 339, 339, 362, 362, 380, 380, 392, 392, 403, 403, 440, 440, 448, 448, 484, 484, 509, 509, 512, 512, 526, 526, 601, 601, 666, 666, 730, 730], "q = (1/2, 1/2, 0)": [-55, 28, 31, 53, 56, 66, 72, 102, 103, 104, 105, 108, 111, 124, 128, 134, 139, 142, 154, 160, 167, 169, 172, 211, 215, 221, 227, 261, 264, 265, 269, 271, 286, 287, 317, 321, 327, 328, 346, 361, 368, 369, 381, 382, 395, 395, 402, 408, 415, 440, 441, 456, 478, 487, 498, 520, 530, 542, 555, 560, 592, 615, 640, 663, 702, 752], "q = (1/2, 1/2, 1/2)": [-19, -19, 42, 42, 83, 83, 94, 94, 96, 96, 102, 102, 122, 122, 141, 141, 144, 144, 162, 162, 173, 173, 185, 185, 197, 197, 246, 246, 260, 260, 273, 273, 300, 300, 306, 306, 336, 336, 357, 357, 367, 367, 380, 380, 391, 391, 406, 406, 418, 418, 460, 460, 473, 473, 513, 513, 529, 529, 571, 571, 616, 616, 646, 646, 725, 725]}, "dispersion_cm-1": {"(ζ, 0, 0)": {"ζ = 0": [-67, -60, 0, 0, 0, 79, 81, 94, 97, 104, 107, 108, 116, 118, 127, 138, 142, 146, 149, 161, 168, 188, 193, 194, 208, 208, 221, 233, 263, 266, 276, 283, 294, 303, 309, 311, 329, 333, 342, 356, 358, 374, 380, 386, 387, 394, 401, 431, 435, 446, 450, 461, 472, 487, 490, 490, 519, 538, 539, 548, 590, 625, 646, 653, 712, 755], "ζ = 1/2*": [-69, -61, 43, 47, 75, 79, 84, 92, 93, 102, 103, 109, 114, 117, 119, 130, 134, 139, 153, 158, 163, 172, 185, 203, 211, 222, 230, 245, 259, 268, 273, 278, 283, 286, 304, 309, 327, 339, 340, 366, 367, 374, 384, 388, 389, 393, 399, 416, 432, 435, 443, 468, 470, 495, 501, 516, 527, 538, 543, 551, 591, 630, 645, 649, 706, 753], "ζ = 1": [-71, -60, 60, 78, 81, 83, 83, 83, 89, 92, 105, 109, 109, 112, 121, 121, 141, 144, 144, 148, 171, 174, 180, 191, 215, 232, 233, 254, 256, 258, 263, 269, 282, 290, 292, 306, 324, 341, 350, 361, 381, 382, 383, 387, 396, 398, 405, 409, 414, 435, 436, 460, 477, 505, 508, 530, 536, 537, 545, 563, 593, 631, 635, 654, 696, 751]}, "(0, ζ, 0)": {"ζ = 0": [-67, 0, 0, 0, 60, 77, 81, 94, 104, 107, 108, 116, 118, 120, 138, 142, 146, 149, 154, 161, 168, 168, 193, 195, 208, 217, 221, 233, 263, 276, 277, 282, 283, 303, 309, 311, 313, 342, 353, 356, 358, 374, 376, 380, 386, 392, 394, 401, 434, 450, 461, 469, 485, 487, 490, 490, 500, 539, 548, 552, 590, 625, 642, 653, 712, 755], "ζ = 1/2*": [-57, 10, 29, 52, 56, 63, 88, 89, 93, 95, 105, 108, 117, 129, 130, 135, 146, 150, 155, 156, 163, 173, 174, 207, 211, 223, 228, 252, 260, 263, 266, 272, 283, 302, 316, 316, 326, 335, 346, 363, 370, 379, 380, 382, 386, 399, 401, 408, 412, 441, 441, 455, 473, 482, 496, 530, 539, 544, 547, 551, 590, 639, 639, 641, 704, 752], "ζ = 1": [-71, -60, 60, 78, 81, 83, 83, 83, 89, 92, 105, 109, 109, 112, 121, 121, 141, 144, 144, 148, 171, 174, 180, 191, 215, 232, 233, 254, 256, 258, 263, 269, 282, 290, 292, 306, 324, 341, 350, 361, 381, 382, 383, 387, 396, 398, 405, 409, 414, 435, 436, 460, 477, 505, 508, 530, 536, 537, 545, 563, 593, 631, 635, 654, 696, 751]}, "(0, 0, ζ)": {"ζ = 0": [-66, -60, 0, 0, 0, 77, 81, 94, 97, 104, 107, 108, 116, 118, 127, 142, 146, 147, 149, 154, 161, 168, 193, 194, 208, 208, 221, 233, 266, 275, 276, 282, 303, 309, 311, 313, 325, 333, 342, 353, 356, 358, 374, 386, 392, 394, 401, 431, 435, 436, 450, 461, 472, 485, 490, 490, 508, 538, 539, 548, 552, 625, 653, 661, 712, 755], "ζ = 1/4*": [-64, -59, 29, 35, 63, 81, 84, 86, 101, 103, 103, 108, 114, 125, 128, 137, 147, 153, 156, 157, 158, 160, 185, 191, 200, 205, 233, 234, 258, 276, 283, 288, 304, 305, 306, 321, 334, 337, 339, 341, 358, 358, 372, 389, 392, 392, 401, 420, 435, 439, 448, 453, 484, 486, 492, 497, 511, 526, 533, 534, 577, 619, 657, 667, 713, 749], "ζ = 1/2": [-61, -61, 59, 59, 69, 69, 91, 91, 103, 103, 112, 112, 115, 115, 133, 133, 154, 154, 155, 155, 160, 160, 180, 180, 197, 197, 243, 243, 257, 257, 296, 296, 304, 304, 312, 312, 333, 333, 339, 339, 362, 362, 380, 380, 392, 392, 403, 403, 440, 440, 448, 448, 484, 484, 509, 509, 512, 512, 526, 526, 601, 601, 666, 666, 730, 730]}}, "density_of_states": {"bin_width_cm-1": 40, "percent_of_modes": [2, 5, 11, 9, 7, 5, 7, 6, 6, 9, 6, 5, 4, 5, 3, 2, 2, 1, 2], "percent_imaginary": 2.2}, "mean_frequency_cm-1": null, "zero_point_energy_meV_per_atom": null, "vibrational_entropy_J_per_K_mol_atoms": null, "isochoric_heat_capacity_J_per_K_mol_atoms": null}, "ground_state": {"method": "r²SCAN", "program": "our DFT code", "energy_above_hull_meV_per_atom": 44, "magnetic_order_without_4f_moments": "antiferromagnetic"}, "notes_on_the_results": {"notes": ["There are imaginary modes at 6 of the 6 wavevectors that were calculated. The lowest calculated mode is 71i cm⁻¹ at the zone-boundary point q = (1, 0, 0). It has 84% of its kinetic energy on Pr and 15% on O, and moves the atoms mostly along b. Pr moves furthest. So the crystal would distort at 0 K, unless zero-point motion prevents it. Heat can make such a structure stable, which harmonic phonons can't show.", "The optical frequencies at Γ are without the shift of the longitudinal modes, which takes none above the highest.", "The sums over the modes don't count as values, since they need every mode to be real. With every imaginary mode, which is 2.2% of all, taken as a real one of the same size, the sums over the zone give a mean frequency of 307 cm⁻¹, a zero-point energy of 57.1 meV per atom, and at 298 K an entropy of 24.0 and a heat capacity of 20.2 J/(K·mol of atoms). The lowest gap in the spectrum runs from 669 to 696 cm⁻¹.", "The forces are those of its calculated antiferromagnetic order at 0 K.", "The remaining notes are on the crystal's structure and ground state.", "Without a U, the gap in r²SCAN of a compound with moments on an open d shell can be several times too narrow."]}, "run_times": {"this_property": ["Our DFT code, r²SCAN single point, 91 runs (spin-polarised): from 47 s (22 atoms, 256 k-points) to 7.7 min (44 atoms, 128 k-points) on 16 vCPUs, summing to 5.2 h.", "Our DFT code, PBEsol+U single point, 4 runs (22 atoms, spin-polarised): from 10 s (16 k-points, light settings) to 37 s (36 k-points) on 4 vCPUs (AMD EPYC), summing to 82 s.", "Our DFT code, PBEsol+U single point (22 atoms, 128 k-points, spin-polarised): 21 s on 16 vCPUs (AMD EPYC).", "Our DFT code, PBEsol+U search for the lowest filling of the orbitals, 2 runs (22 atoms, 8 k-points, spin-polarised, light settings): 9 to 59 s each on 4 vCPUs (AMD EPYC).", "Our DFT code, PBEsol+U relaxation (22 atoms, 60 k-points, spin-polarised, 7 steps): 95 s on 16 vCPUs (AMD EPYC).", "Our DFT code, PBEsol+U single point with band energies, 2 runs (22 atoms, 128 k-points, spin-polarised): 21 s (bands at 10 k-points) and 34 s (bands at 114 k-points) on 16 vCPUs (AMD EPYC).", "Our DFT code, PBEsol+U DFPT permittivity and Born charges with their ground state (22 atoms, 128 k-points, 512-point k-mesh for the field's response in a reduced basis, spin-polarised): 6.4 min on 32 vCPUs (AMD EPYC).", "phonopy, phonon spectrum and thermal properties from given force constants (22 atoms): 10 s on 4 vCPUs (Intel Xeon).", "phonopy, phonon density of states from given force constants (22 atoms): 3 s on 4 vCPUs (Intel Xeon).", "phonopy, phonon dispersion from given force constants (22 atoms): 3 s on 4 vCPUs (Intel Xeon).", "Together these used 88 vCPU-hours."]}}